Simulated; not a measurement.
{"formula": "FePd", "space_group": "P4/mmm", "property": "surface energy and work function", "of": {"face": "(1 0 0)", "terminations": ["Fe, with Pd at 1.35 Å beneath it as cut", "Pd, with Fe at 1.35 Å beneath it as cut"]}, "method": {"name": "r²SCAN on a slab", "program": "dft", "known_error": "In our r²SCAN tests on four faces of Fe and Ni, work functions were 0.25 to 1.0 eV too low, and Fe's mean surface energy matched measurement; other magnets' are untested."}, "notes": ["The slab was started in the crystal's magnetic order, and no other was tried at the face.", "The surface stress is rough: in our test on one face of a metal, it went from 0.8 to 1.9 N/m with the mesh and the thickness.", "The moments are sizes, for each element's outermost atoms, however deep those lie. Each is within a sphere whose radius is about 0.4 of its atom's shortest bond, so a change in that bond at the face changes the value by that alone.", "The cut breaks 39.5 Fe–Pd (2.68 Å), 9.9 Fe–Fe (2.71 Å) and 9.9 Pd–Pd (2.71 Å) bonds per nm², for the two new faces together.", "The slab's two sides differ, so its energy and stress are their means, and any pair of numbers is in the order of the terminations.", "The slab is bare and stoichiometric. A learned potential (PET-OMat) chose its cut and starting positions, from which r²SCAN relaxed it, with its middle held. A reconstruction may have been missed, and no other thickness was tried.", "The remaining notes are on the crystal's structure and ground state.", "r²SCAN puts the magnetic metals Cr, Fe and Co too low in energy beside many of their compounds, so one that has been made can seem unstable, most of all where that element is among its competing phases.", "r²SCAN can give a metal moments that are too large, or that the real one lacks, and can choose the wrong order."], "values": {"mean_surface_energy_J_per_m2": 1.94, "work_function_eV": [3.9, 4.13], "mean_tensile_surface_stress_averaged_over_directions_N_per_m": 0.4, "outer_atoms_move_out_from_slab_middle_A": [{"Fe": -0.22}, {"Pd": -0.06}], "moment_within_spheres_of_topmost_atoms_μB": [{"Fe": 3.27, "Pd": 0.4}, {"Fe": 3.37, "Pd": 0.35}], "their_moment_within_spheres_in_the_crystal_μB": [{"Fe": 3.26, "Pd": 0.37}, {"Fe": 3.26, "Pd": 0.37}]}, "structure": {"cell": {"a": 2.706, "c": 3.738}, "sites": [["Fe", "1a", 0, 0, 0], ["Pd", "1d", 0.5, 0.5, 0.5]], "relaxed_in": "r²SCAN", "starting_structure": "a calculated one from the Materials Project", "slab": {"atoms": 12, "thickness_A": 16.2, "surface_cell": {"a": 2.71, "b": 3.74, "gamma": 90.0}}}, "ground_state": {"method": "r²SCAN", "program": "dft", "energy_above_hull_meV_per_atom": 3, "magnetic_order": "ferromagnetic"}, "notes_on_the_results": {"notes": ["Another cut of this face gives 2.08 J/m²."]}, "run_times": {"this_property": ["The learned potential PET-OMat, first guess at the structure, which DFT may not use (2 atoms): 14 s on 4 vCPUs (AMD EPYC).", "The learned potential PET-OMat, screening and relaxations of candidate slabs, 3 runs (at most 96 atoms): from 18 s (1 face) to 64 s (12 faces) on 16 vCPUs, summing to 1.7 min.", "r²SCAN relaxation in a fixed cell, 4 runs (spin-polarised, cell with vacuum): from 52 s (8 atoms, 196 k-points, 3 steps) to 5.8 min (24 atoms, 70 k-points, 5 steps) on 16 vCPUs (AMD EPYC), summing to 14 min.", "r²SCAN single point, 3 runs (spin-polarised, cell with vacuum): from 2.3 min (24 atoms, 160 k-points) to 2.8 min (14 atoms, 240 k-points) on 16 vCPUs, summing to 7.8 min.", "r²SCAN single point, 5 runs (spin-polarised): from 52 s (2 atoms, 7,200 k-points) to 4.0 min (4 atoms, 3,840 k-points) on 4 vCPUs, summing to 11 min.", "Together these used 6.9 vCPU-hours.", "These runs were for 4 cuts of its faces together."]}}